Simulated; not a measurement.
{"formula": "Mg2PdCu", "space_group": "P4/mmm", "property": "Bader charges", "method": {"name": "r²SCAN, with Bader's analysis of the density", "program": "our DFT code", "known_error": "In our tests on over 100 crystals, our DFT code's and VASP's mean charges of an element differed by 0.01 e in the median, and by about 0.3 e at most, in perchlorates, where our DFT code's match a calculation with all the electrons."}, "notes": ["A Bader charge is not an oxidation state: in a salt it's usually smaller, and in an alloy it also counts how the atoms share the space.", "Our own script averages the atoms' charges, and gives any maximum of the density on a bond between two like atoms of a non-metal or metalloid to those atoms.", "Electrons between the atoms, as in an electride, count as an atom's unless the density has a maximum there."], "structure": {"cell": {"a": 3.148, "c": 6.254}, "sites": [["Mg", "2g", 0, 0, 0.251], ["Pd", "1c", 0.5, 0.5, 0], ["Cu", "1d", 0.5, 0.5, 0.5]], "relaxed_in": "r²SCAN", "starting_structure": "a calculated one, made by putting other elements into a structure from the Materials Project or the Crystallography Open Database and relaxing it with the learned potential PET-OMat"}, "values": {"mean_charges_e": {"Mg": 1.57, "Pd": -1.72, "Cu": -1.42}, "mean_basin_volumes_Å3": {"Mg": 5.7, "Pd": 26.7, "Cu": 23.9}}, "ground_state": {"method": "r²SCAN", "program": "our DFT code", "energy_above_hull_meV_per_atom": 37, "magnetic_order": "none"}, "run_times": {"this_property": ["Our DFT code, r²SCAN single point with Bader charges (4 atoms, 3,388 k-points): 17 s on 4 vCPUs (AMD EPYC)."]}}